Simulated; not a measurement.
{"series": "Ions by the loss of X from GaIX2, in the gas", "what_changes": "the ligand X", "about": "These values are gathered from the members' own records, and the series may have further members that aren't given here. A pair of members is compared in the methods that have both. The methods disagree on it if two put it in opposite orders, each by more than any stated margin, and it's otherwise too close to tell if one is within that margin. Signs are counted likewise. A percentage is null where the mean size is within the margin. Agreement between methods doesn't show that they're right.", "quantities": [{"quantity": "the threshold at 0 K of dissociative attachment, with the electron on what is lost, in eV", "methods_and_checks": ["A threshold is the least energy that an electron has to bring for the parts at rest, with no barrier or resonance calculated, and a negative one means that the step gives out energy. Single points in PySCF, in a triple-zeta basis with diffuse functions (quadruple zeta for CCSD(T)), on ωB97X-D3(BJ) structures, with a shared spin–orbit shift and, unless the value is vertical, zero-point energy. A member may never have been made. Each ion has the lowest form that any start reached. Other isomers weren't searched for, and may lie lower. Thresholds of attachment aren't checked against measurements."], "members": [{"member": "e⁻ + GaH2I → GaHI + H⁻ (X = H)", "ωB97M-V": 2.48, "PBE0-D3(BJ)": 2.52, "r²SCAN-D4": 2.45, "B2GP-PLYP-D3(BJ)": 2.66, "CCSD(T)": 2.56}, {"member": "e⁻ + GaMe2I → GaMeI + CH3⁻ (X = Me)", "ωB97M-V": 3.08, "PBE0-D3(BJ)": 3.1, "r²SCAN-D4": 3.0, "B2GP-PLYP-D3(BJ)": 3.12, "CCSD(T)": 3.11}, {"member": "e⁻ + GaF2I → GaFI + F⁻ (X = F)", "ωB97M-V": 1.7, "PBE0-D3(BJ)": 1.68, "r²SCAN-D4": 1.72, "B2GP-PLYP-D3(BJ)": 1.73, "CCSD(T)": 1.85}, {"member": "e⁻ + GaCl2I → GaClI + Cl⁻ (X = Cl)", "ωB97M-V": 0.44, "PBE0-D3(BJ)": 0.45, "r²SCAN-D4": 0.41, "B2GP-PLYP-D3(BJ)": 0.5, "CCSD(T)": 0.55}, {"member": "e⁻ + GaBr2I → GaBrI + Br⁻ (X = Br)", "ωB97M-V": 0.13, "PBE0-D3(BJ)": 0.15, "r²SCAN-D4": 0.1, "B2GP-PLYP-D3(BJ)": 0.21, "CCSD(T)": 0.21}], "agreement": {"margin": 0.05, "all methods": {"on_each_member's_sign": {"agree": 5, "disagree": 0}, "on_each_pair's_order": {"agree": 10, "disagree": 0}}, "PBE0-D3(BJ) against ωB97M-V": {"on_each_member's_sign": {"agree": 5, "disagree": 0}, "on_each_pair's_order": {"agree": 10, "disagree": 0}, "mean_difference": 0.014, "mean_absolute_difference_as_percent_of_the_mean_size": 1.4, "mean_absolute_difference_in_changes_between_members_as_percent_of_their_mean_size": 1.6}, "r²SCAN-D4 against ωB97M-V": {"on_each_member's_sign": {"agree": 5, "disagree": 0}, "on_each_pair's_order": {"agree": 10, "disagree": 0}, "mean_difference": -0.03, "mean_absolute_difference_as_percent_of_the_mean_size": 2.4, "mean_absolute_difference_in_changes_between_members_as_percent_of_their_mean_size": 2.5}, "B2GP-PLYP-D3(BJ) against ωB97M-V": {"on_each_member's_sign": {"agree": 5, "disagree": 0}, "on_each_pair's_order": {"agree": 10, "disagree": 0}, "mean_difference": 0.078, "mean_absolute_difference_as_percent_of_the_mean_size": 5.0, "mean_absolute_difference_in_changes_between_members_as_percent_of_their_mean_size": 4.3}, "CCSD(T) against ωB97M-V": {"on_each_member's_sign": {"agree": 5, "disagree": 0}, "on_each_pair's_order": {"agree": 10, "disagree": 0}, "mean_difference": 0.09, "mean_absolute_difference_as_percent_of_the_mean_size": 5.7, "mean_absolute_difference_in_changes_between_members_as_percent_of_their_mean_size": 3.4}}}, {"quantity": "the threshold at 0 K of dissociative ionisation, in eV", "methods_and_checks": ["A threshold is the least energy that an electron has to bring for the parts at rest, with no barrier or resonance calculated, and a negative one means that the step gives out energy. Single points in PySCF, in a triple-zeta basis with diffuse functions (quadruple zeta for CCSD(T)), on ωB97X-D3(BJ) structures, with a shared spin–orbit shift and, unless the value is vertical, zero-point energy. A member may never have been made. Each ion has the lowest form that any start reached. Other isomers weren't searched for, and may lie lower. The check that follows covers only the members that are marked as within it. On 16 measured thresholds of dissociative ionisation (of halomethanes, three hydrides and three carbonyls), ωB97M-V is off by a mean of 0.25 eV (2.1%), which passes the limit of 3% that was set beforehand, as do its trends."], "members": [{"member": "e⁻ + GaH2I → GaHI⁺ + H + 2 e⁻ (X = H)", "ωB97M-V": 10.42, "PBE0-D3(BJ)": 10.32, "r²SCAN-D4": 10.44, "B2GP-PLYP-D3(BJ)": 10.29, "CCSD(T)": 10.43}, {"member": "e⁻ + GaMe2I → GaMeI⁺ + CH3 + 2 e⁻ (X = Me)", "ωB97M-V": 9.84, "PBE0-D3(BJ)": 9.75, "r²SCAN-D4": 9.67, "B2GP-PLYP-D3(BJ)": 9.72, "CCSD(T)": 9.85}, {"member": "e⁻ + GaF2I → GaFI⁺ + F + 2 e⁻ (X = F)", "ωB97M-V": 13.17, "PBE0-D3(BJ)": 13.06, "r²SCAN-D4": 13.26, "B2GP-PLYP-D3(BJ)": 13.15, "CCSD(T)": 13.26}, {"member": "e⁻ + GaCl2I → GaClI⁺ + Cl + 2 e⁻ (X = Cl)", "ωB97M-V": 11.76, "PBE0-D3(BJ)": 11.74, "r²SCAN-D4": 11.84, "B2GP-PLYP-D3(BJ)": 11.68, "CCSD(T)": 11.75}, {"member": "e⁻ + GaBr2I → GaBrI⁺ + Br + 2 e⁻ (X = Br)", "ωB97M-V": 10.96, "PBE0-D3(BJ)": 11.04, "r²SCAN-D4": 11.14, "B2GP-PLYP-D3(BJ)": 10.98, "CCSD(T)": 11.02}], "agreement": {"margin": 0.05, "all methods": {"on_each_member's_sign": {"agree": 5, "disagree": 0}, "on_each_pair's_order": {"agree": 10, "disagree": 0}}, "PBE0-D3(BJ) against ωB97M-V": {"on_each_member's_sign": {"agree": 5, "disagree": 0}, "on_each_pair's_order": {"agree": 10, "disagree": 0}, "mean_difference": -0.048, "mean_absolute_difference_as_percent_of_the_mean_size": 0.7, "mean_absolute_difference_in_changes_between_members_as_percent_of_their_mean_size": 5.7}, "r²SCAN-D4 against ωB97M-V": {"on_each_member's_sign": {"agree": 5, "disagree": 0}, "on_each_pair's_order": {"agree": 10, "disagree": 0}, "mean_difference": 0.04, "mean_absolute_difference_as_percent_of_the_mean_size": 1.0, "mean_absolute_difference_in_changes_between_members_as_percent_of_their_mean_size": 9.6}, "B2GP-PLYP-D3(BJ) against ωB97M-V": {"on_each_member's_sign": {"agree": 5, "disagree": 0}, "on_each_pair's_order": {"agree": 10, "disagree": 0}, "mean_difference": -0.066, "mean_absolute_difference_as_percent_of_the_mean_size": 0.7, "mean_absolute_difference_in_changes_between_members_as_percent_of_their_mean_size": 5.0}, "CCSD(T) against ωB97M-V": {"on_each_member's_sign": {"agree": 5, "disagree": 0}, "on_each_pair's_order": {"agree": 10, "disagree": 0}, "mean_difference": 0.032, "mean_absolute_difference_as_percent_of_the_mean_size": 0.3, "mean_absolute_difference_in_changes_between_members_as_percent_of_their_mean_size": 3.1}}}, {"quantity": "the threshold at 0 K of dissociative attachment, with the electron on what remains, in eV", "methods_and_checks": ["A threshold is the least energy that an electron has to bring for the parts at rest, with no barrier or resonance calculated, and a negative one means that the step gives out energy. Single points in PySCF, in a triple-zeta basis with diffuse functions (quadruple zeta for CCSD(T)), on ωB97X-D3(BJ) structures, with a shared spin–orbit shift and, unless the value is vertical, zero-point energy. A member may never have been made. Each ion has the lowest form that any start reached. Other isomers weren't searched for, and may lie lower. Thresholds of attachment aren't checked against measurements."], "members": [{"member": "e⁻ + GaH2I → GaHI⁻ + H (X = H)", "ωB97M-V": 1.02, "PBE0-D3(BJ)": 1.0, "r²SCAN-D4": 1.07, "B2GP-PLYP-D3(BJ)": 1.07, "CCSD(T)": 1.06}, {"member": "e⁻ + GaMe2I → GaMeI⁻ + CH3 (X = Me)", "ωB97M-V": 1.01, "PBE0-D3(BJ)": 1.04, "r²SCAN-D4": 0.92, "B2GP-PLYP-D3(BJ)": 1.05, "CCSD(T)": 1.02}, {"member": "e⁻ + GaF2I → GaFI⁻ + F (X = F)", "ωB97M-V": 1.92, "PBE0-D3(BJ)": 1.92, "r²SCAN-D4": 2.07, "B2GP-PLYP-D3(BJ)": 2.07, "CCSD(T)": 2.09}, {"member": "e⁻ + GaCl2I → GaClI⁻ + Cl (X = Cl)", "ωB97M-V": 0.85, "PBE0-D3(BJ)": 0.94, "r²SCAN-D4": 0.99, "B2GP-PLYP-D3(BJ)": 0.94, "CCSD(T)": 0.92}, {"member": "e⁻ + GaBr2I → GaBrI⁻ + Br (X = Br)", "ωB97M-V": 0.16, "PBE0-D3(BJ)": 0.35, "r²SCAN-D4": 0.41, "B2GP-PLYP-D3(BJ)": 0.36, "CCSD(T)": 0.29}], "agreement": {"margin": 0.05, "all methods": {"on_each_member's_sign": {"agree": 5, "disagree": 0}, "on_each_pair's_order": {"agree": 8, "disagree": 1, "too_close_to_tell": 1}}, "PBE0-D3(BJ) against ωB97M-V": {"on_each_member's_sign": {"agree": 5, "disagree": 0}, "on_each_pair's_order": {"agree": 9, "disagree": 0, "too_close_to_tell": 1}, "mean_difference": 0.058, "mean_absolute_difference_as_percent_of_the_mean_size": 6.7, "mean_absolute_difference_in_changes_between_members_as_percent_of_their_mean_size": 13.8}, "r²SCAN-D4 against ωB97M-V": {"on_each_member's_sign": {"agree": 5, "disagree": 0}, "on_each_pair's_order": {"agree": 8, "disagree": 1, "too_close_to_tell": 1}, "mean_difference": 0.1, "mean_absolute_difference_as_percent_of_the_mean_size": 13.7, "mean_absolute_difference_in_changes_between_members_as_percent_of_their_mean_size": 21.1}, "B2GP-PLYP-D3(BJ) against ωB97M-V": {"on_each_member's_sign": {"agree": 5, "disagree": 0}, "on_each_pair's_order": {"agree": 9, "disagree": 0, "too_close_to_tell": 1}, "mean_difference": 0.106, "mean_absolute_difference_as_percent_of_the_mean_size": 10.7, "mean_absolute_difference_in_changes_between_members_as_percent_of_their_mean_size": 11.4}, "CCSD(T) against ωB97M-V": {"on_each_member's_sign": {"agree": 5, "disagree": 0}, "on_each_pair's_order": {"agree": 9, "disagree": 0, "too_close_to_tell": 1}, "mean_difference": 0.084, "mean_absolute_difference_as_percent_of_the_mean_size": 8.5, "mean_absolute_difference_in_changes_between_members_as_percent_of_their_mean_size": 11.1}}}]}